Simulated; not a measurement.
{"material": "amorphous Si₅₆Ti₂₁Ca₁₃B₁₀ oxide", "family": "silicate glasses and oxynitrides", "design": {"base": "Si", "second": "B", "second_percent": 10, "third": "Ti", "third_percent": 21, "fourth": "Ca", "fourth_percent": 13, "nitrogen": 0}, "nominal_atomic_percent": {"B": 3.55, "Ca": 4.61, "O": 64.54, "Si": 19.86, "Ti": 7.45}, "method": "One cell of this glass, which learned potentials quenched from the melt and DFT then relaxed. One cell's values scatter about the glass's. Springs kept the hot anions from pairing. So fast a quench leaves more disorder than a real glass has, and the composition may really crystallise or unmix. VASP then calculated the cells in r²SCAN+rVV10 at one k-point, without spin. A learned potential proposes how the ions follow a strain or a field, and directions in which it slides are pinned. That can leave one cell's modulus a fifth too high. The moduli are Voigt's averages, an upper bound. Neighbours are counted within 1.32 times the cation's usual distance to its three nearest anions, and their means are over the cations. The mean bond length averages each kind of bond's median. The formation energy is from the elements' crystals and molecules, with no correction. The electrons' responses are plain r²SCAN's. The spectrum is of independent electrons on a finer mesh, with the empty bands raised by HSE06's shift. Tauc's line is fitted where α is 30,000 to 200,000 per cm, and no gap is given where it ends well below the cells' lowest transitions. The index is at 633 nm, from ε∞ in a finite field, with that spectrum's dispersion.", "check_against_measurements": {"summary": "Against measurements on dense films and bulk glasses of oxides and oxynitrides, this method's mean error, and its root-mean-square error in a change, were: density 1% low and 5% (45 cases); Young's modulus 18% low and 21% (29 cases); index 1% high and 3% (34 cases); dielectric constant κ 3% low and 37% (76 cases); Tauc gap 13% low and 23% (31 cases, and 1 with no value). Over amorphous materials of all sorts, they were 1% high and 2% for 50 bond lengths, and 1% high and 13% for 53 coordination numbers. No formation energy or thermal conductivity was compared.", "properties": {"density": {"bar": "met", "least_change_taken_as_resolved": "12%"}, "Young's modulus": {"bar": "missed, with an error in a change of 21% (23% among films), against a bar of 11% and 64% for predicting no change", "least_change_taken_as_resolved": "26%"}, "refractive index": {"bar": "missed, with an error in a change of 4.1% among films, against a bar of 3.5% and 19% for predicting no change", "least_change_taken_as_resolved": "7%"}, "dielectric constant κ": {"bar": "missed, with an error in a change of 37% (45% among films), against a bar of 15% and 90% for predicting no change", "least_change_taken_as_resolved": "57%"}, "Tauc gap": {"bar": "missed, with an error in a change of 23%, against a bar of 9% and 39% for predicting no change", "least_change_taken_as_resolved": "26%"}, "mean bond length": {"bar": "missed, with an error in a change of 2.7% among films, against a bar of 2% and 22% for predicting no change", "least_change_taken_as_resolved": "4%"}, "mean coordination number": {"bar": "missed, with an error in a change of 13% (15% among films), against a bar of 10% and 69% for predicting no change", "least_change_taken_as_resolved": "17%"}}}, "atoms_in_the_cell": {"B": 4, "Ca": 5, "O": 65, "Si": 20, "Ti": 7}, "density_g_per_cm3": 2.798, "youngs_modulus_gpa": 84.989, "mean_coordination": 4.667, "mean_bond_length_angstrom": 1.856, "formation_energy_ev_per_atom": -3.065, "static_dielectric_constant": 8.237, "refractive_index": 1.717, "tauc_gap_ev": 4.428, "bulk_modulus_gpa": 54.902, "shear_modulus_gpa": 34.215, "electronic_dielectric_constant": 2.87, "hse06_gap_between_levels_at_gamma_ev": 4.34, "failures": [], "structure_from_the_learned_potential": {"cubic_cell_side_angstrom": 10.933, "positions_angstrom": {"B": [[2.885, 10.609, 4.664], [8.789, 2.644, 1.72], [3.652, 2.686, 7.777], [4.522, 6.228, 4.868]], "Ca": [[3.036, 5.466, 7.456], [9.411, 8.583, 3.173], [5.954, 3.356, 5.475], [9.442, 8.085, 0.142], [6.312, 4.029, 1.596]], "O": [[10.531, 10.871, 10.147], [7.344, 4.308, 8.677], [1.767, 7.54, 6.539], [7.34, 8.795, 1.255], [0.733, 7.383, 3.906], [5.005, 5.315, 9.307], [5.95, 3.021, 10.38], [2.348, 4.103, 0.54], [1.444, 5.236, 5.552], [10.26, 6.874, 5.946], [1.959, 6.501, 1.577], [6.441, 6.476, 2.214], [1.012, 0.582, 1.219], [3.247, 0.316, 3.531], [0.889, 2.327, 10.141], [5.139, 3.198, 7.719], [3.443, 9.704, 7.974], [9.317, 0.645, 8.048], [6.377, 9.695, 8.058], [8.689, 3.987, 1.294], [1.313, 4.772, 9.166], [1.377, 2.484, 4.399], [3.069, 7.354, 9.062], [10.118, 5.638, 10.657], [10.93, 0.277, 3.646], [4.235, 5.098, 5.515], [6.113, 1.246, 4.356], [0.188, 4.673, 1.989], [7.768, 10.213, 3.548], [7.205, 0.398, 10.833], [5.677, 0.182, 1.869], [8.214, 6.95, 4.374], [3.258, 3.126, 9.162], [4.976, 7.534, 7.381], [8.092, 7.997, 6.873], [2.606, 4.518, 3.146], [4.138, 2.772, 4.297], [5.809, 6.693, 4.788], [2.129, 0.064, 9.739], [6.945, 4.517, 3.764], [8.553, 2.892, 6.856], [9.891, 4.881, 8.184], [0.153, 8.464, 1.604], [0.314, 7.172, 8.924], [8.07, 5.37, 6.412], [9.148, 6.566, 1.86], [5.09, 7.612, 0.252], [4.613, 0.354, 9.966], [3.564, 6.997, 4.259], [9.429, 10.512, 1.629], [8.881, 9.191, 9.042], [3.635, 1.266, 7.686], [6.921, 7.449, 9.26], [2.554, 8.788, 2.66], [10.575, 1.428, 5.973], [7.65, 1.962, 1.888], [4.703, 2.393, 1.596], [10.031, 2.136, 1.939], [6.052, 9.768, 5.485], [8.067, 0.545, 5.819], [0.382, 9.647, 7.986], [1.846, 0.048, 5.447], [2.886, 3.307, 6.76], [5.143, 8.619, 2.773], [3.587, 9.431, 4.984]], "Si": [[10.873, 5.634, 9.228], [8.509, 4.34, 7.588], [6.984, 10.869, 4.773], [10.576, 0.614, 2.099], [0.74, 1.101, 4.853], [5.812, 3.888, 9.036], [9.776, 5.23, 1.302], [1.337, 7.763, 2.375], [0.86, 6.706, 5.397], [1.973, 3.531, 10.019], [0.938, 0.753, 10.552], [6.913, 6.103, 3.762], [1.795, 4.904, 1.847], [3.796, 8.479, 3.627], [8.658, 6.808, 5.953], [5.99, 7.936, 1.559], [7.532, 8.581, 8.296], [9.132, 1.383, 6.642], [3.471, 0.173, 8.84], [10.045, 10.32, 8.712]], "Ti": [[5.616, 1.252, 0.213], [1.698, 8.297, 8.176], [4.652, 1.426, 3.135], [5.016, 9.222, 6.902], [7.501, 10.761, 1.603], [2.63, 3.743, 4.856], [4.987, 7.123, 9.391]]}}, "structure_relaxed_by_dft": {"cubic_cell_side_angstrom": 10.897, "positions_angstrom": {"B": [[2.873, 10.581, 4.676], [8.772, 2.643, 1.748], [3.634, 2.657, 7.738], [4.515, 6.196, 4.848]], "Ca": [[3.034, 5.467, 7.423], [9.44, 8.588, 3.198], [5.968, 3.349, 5.459], [9.417, 8.093, 0.146], [6.299, 4.018, 1.57]], "O": [[10.497, 10.792, 10.136], [7.301, 4.324, 8.655], [1.772, 7.532, 6.504], [7.32, 8.779, 1.217], [0.75, 7.375, 3.88], [4.943, 5.297, 9.272], [5.909, 3.003, 10.342], [2.343, 4.074, 0.536], [1.434, 5.219, 5.524], [10.23, 6.878, 5.917], [1.979, 6.486, 1.559], [6.431, 6.456, 2.181], [1.025, 0.58, 1.224], [3.237, 0.316, 3.537], [0.846, 2.32, 10.109], [5.115, 3.19, 7.681], [3.407, 9.646, 7.935], [9.285, 0.691, 8.07], [6.301, 9.656, 8.018], [8.676, 3.985, 1.312], [1.319, 4.757, 9.125], [1.372, 2.469, 4.368], [3.031, 7.335, 9.036], [10.107, 5.617, 10.635], [0.002, 0.237, 3.657], [4.223, 5.064, 5.493], [6.099, 1.218, 4.368], [0.207, 4.669, 2.016], [7.773, 10.186, 3.526], [7.182, 0.41, 10.781], [5.663, 0.171, 1.861], [8.193, 6.953, 4.346], [3.239, 3.052, 9.14], [4.933, 7.478, 7.322], [8.063, 7.991, 6.848], [2.647, 4.51, 3.136], [4.142, 2.747, 4.32], [5.807, 6.648, 4.759], [2.107, 0.073, 9.679], [6.953, 4.494, 3.73], [8.474, 2.887, 6.82], [9.854, 4.854, 8.159], [0.177, 8.464, 1.582], [0.293, 7.156, 8.869], [8.039, 5.368, 6.382], [9.138, 6.573, 1.871], [5.044, 7.614, 0.25], [4.59, 0.305, 9.934], [3.561, 6.982, 4.249], [9.406, 10.481, 1.618], [8.81, 9.179, 9.016], [3.654, 1.232, 7.625], [6.859, 7.411, 9.215], [2.573, 8.78, 2.647], [10.519, 1.442, 5.96], [7.623, 1.96, 1.889], [4.701, 2.386, 1.605], [10.011, 2.132, 1.994], [6.058, 9.665, 5.438], [8.045, 0.484, 5.842], [0.343, 9.622, 7.929], [1.832, 0.049, 5.464], [2.847, 3.29, 6.744], [5.157, 8.604, 2.774], [3.582, 9.403, 4.989]], "Si": [[10.84, 5.615, 9.195], [8.463, 4.337, 7.562], [6.974, 10.802, 4.766], [10.557, 0.607, 2.112], [0.729, 1.098, 4.855], [5.77, 3.883, 9.006], [9.763, 5.23, 1.319], [1.36, 7.757, 2.349], [0.863, 6.697, 5.371], [1.959, 3.505, 9.979], [0.925, 0.746, 10.52], [6.916, 6.084, 3.725], [1.815, 4.889, 1.844], [3.807, 8.463, 3.622], [8.628, 6.807, 5.926], [5.976, 7.92, 1.541], [7.471, 8.559, 8.266], [9.081, 1.382, 6.642], [3.457, 0.153, 8.792], [9.987, 10.291, 8.691]], "Ti": [[5.587, 1.231, 0.207], [1.678, 8.289, 8.143], [4.64, 1.424, 3.143], [4.966, 9.163, 6.835], [7.486, 10.73, 1.591], [2.626, 3.729, 4.846], [4.936, 7.114, 9.365]]}}, "run_times": ["melt and quench on the learned potential PET-MAD-S 1.6, 6 runs (99 to 104 atoms): 8,684 to 13,304 s each on 4 vCPUs (AMD EPYC).", "r²SCAN+rVV10 relaxation in VASP, 6 runs (99 to 104 atoms): 479 to 847 s each on 16 vCPUs (AMD EPYC, Intel Xeon).", "r²SCAN response to a field in VASP, 4 runs (99 to 102 atoms): 1,122 to 1,382 s each on 16 vCPUs (AMD EPYC, Intel Xeon).", "r²SCAN+rVV10 force constants in VASP, 4 runs (99 to 102 atoms): 485 to 1,128 s each on 16 vCPUs (AMD EPYC, Intel Xeon).", "r²SCAN+rVV10 elastic constants in VASP, 6 runs (99 to 104 atoms): 846 to 1,558 s each on 16 vCPUs (AMD EPYC, Intel Xeon).", "HSE06 levels in VASP, 4 runs (99 to 102 atoms): 137 to 180 s each on 16 vCPUs (AMD EPYC, Intel Xeon).", "r²SCAN optical spectrum in VASP, 4 runs (99 to 102 atoms): 475 to 1,116 s each on 16 vCPUs (AMD EPYC, Intel Xeon).", "r²SCAN response to a field in VASP (again, by damped steps, as the Born charges had missed their sum rule) (101 atoms): 3,281 s on 16 vCPUs (AMD EPYC)."]}